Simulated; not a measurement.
{"formula": "Tc", "space_group": "P6_3/mmc", "property": "relaxed structure and ground state", "method": {"name": "MS2", "program": "VASP 6.6.1", "in_general": "The crystal is relaxed with density functional theory in VASP, a plane-wave PAW code, using MS2, a meta-GGA functional, with spin. DFT starts from a learned potential's guess (PET-MAD or PET-OMat) where that lies near the starting structure, and from the starting structure too where the guess goes far. A few collinear magnetic orders are tried wherever a moment survives, and the relaxation keeps the starting symmetry unless such an order lowers it. All this is at 0 K, for perfectly ordered crystals, without zero-point energy, spin–orbit coupling, a Hubbard U or long-range dispersion forces. VASP gives the energies, forces and stresses, and our own optimiser moves the atoms and the cell, with the stress corrected for the finite cutoff. In our tests, runs on one structure settled in states up to 0.17 eV per atom apart, and volumes were up to 8% too small."}, "notes": ["Technetium has no stable isotope, so this crystal is radioactive."], "structure": {"cell": {"a": 2.726, "c": 4.375}, "sites": [["Tc", "2c", "1/3", "2/3", 0.25]], "relaxed_in": "MS2", "starting_structure": "a measured one from the Crystallography Open Database", "before_relaxation": {"space_group": "P6_3/mmc", "cell": {"a": 2.74, "c": 4.398}, "sites": [["Tc", "2c", "1/3", "2/3", 0.25]]}}, "values": {"volume_Å3_per_atom": 14.08, "density_g_per_cm3": 11.55, "formation_energy_eV_per_atom": 0.0, "band_gap_eV": 0.0, "magnetic_order": "none"}, "measured": ["Measured at an unlisted temperature: a = 2.740 Å and c = 4.398 Å (Trzebiatowski and Rudzinski, Journal of the Less-Common Metals 6, 244, 1964; COD 1541062). The relaxed volume is 1.5% smaller."], "notes_on_the_results": {"notes": ["Relaxed Tc: space group P6_3/mmc, 2 atoms in the primitive cell, 14.08 Å³ per atom, 11.55 g/cm³", "Neighbours: Tc has 12 Tc (6 at 2.69 and 6 at 2.73 Å) [anticuboctahedron].", "Formation energy: 0.000 eV per atom, from hcp Tc (space group P6_3/mmc).", "Magnetism: no moments. No lower state came from starting with parallel or opposed spins.", "Band gap (MS2): none, so it is a metal. The density of states at the Fermi level, averaged over about 0.1 eV, is 0.92 per eV per atom."]}, "run_times": {"this_calculation": ["VASP, MS2 single point, 6 runs (light settings): from 19 s (2 atoms, 1,764 k-points) to 2.4 min (4 atoms, 882 k-points, spin-polarised) on 4 vCPUs, summing to 6.8 min.", "The learned potential PET-OMat, finite-difference Hessian to precondition DFT's relaxation, 2 runs (2 atoms): 10 to 11 s each on 4 vCPUs (AMD EPYC).", "VASP, MS2 relaxation (2 atoms, 2,025 k-points, 4 steps): 2.0 min on 4 vCPUs (AMD EPYC).", "VASP, MS2 relaxation (2 atoms, 4,356 k-points, 3 steps): 74 s on 16 vCPUs (Intel Xeon).", "VASP, MS2 single point with band energies (2 atoms, 1,764 k-points, bands at 300 k-points): 1.7 min on 4 vCPUs (AMD EPYC).", "Together these used 63 vCPU-minutes."]}}